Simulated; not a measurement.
{"formula": "AgAuIn2", "space_group": "Amm2", "property": "Mössbauer parameters", "of": {"nucleus": "197Au"}, "method": {"name": "r²SCAN", "program": "dft", "known_error": "Those of linear gold(I) were 11 to 38% too small, and those of square-planar gold(III) up to 1.9 mm/s off, most of all where the measured one is near zero."}, "notes": ["Spin–orbit coupling is left out, which can move the gradients at and beside Au and In. In our tests it moved some heavy elements' by next to nothing, and Bi's in Bi₂Se₃ by over half.", "The line was fitted to shifts from −1.47 to +2.45 mm/s, so one outside that range may be further off."], "values": {"sites": {"Au": {"isomer_shift_mm_per_s": null, "quadrupole_splitting_mm_per_s": 1.59, "Vzz_1e21_V_per_m2": 15.0, "asymmetry": 0.07, "Vzz_axis": "along b"}}}, "structure": {"cell": {"a": 4.395, "b": 3.614, "c": 10.628}, "sites": [["Ag", "2a", 0, 0, 0], ["Au", "2b", 0.5, 0, 0.1709], ["In", "2a", 0, 0, 0.7346], ["In", "2b", 0.5, 0, 0.4367]], "relaxed_in": "r²SCAN", "starting_structure": "a calculated one from the Alexandria database"}, "ground_state": {"method": "r²SCAN", "program": "dft", "energy_above_hull_meV_per_atom": 92, "magnetic_order": "none"}, "notes_on_the_results": {"notes": ["The parameters are for atoms at rest. Velocities are for the γ ray of 77.3 keV. The splitting has the sign of eQVzz, for the ground level's tabulated quadrupole moment Q of +547 mb (Stone, IAEA, INDC(NDS)-0833, 2021).", "At Au the isomer shift comes out as +3.42 mm/s.", "By Löwdin's projections in the DFT code, Au's d orbitals hold 9.66 electrons, and dxy + dx²−y² − (dxz + dyz)/2 − dz² is −0.02, with z along the axis of Vzz. These counts move charge from anions to cations, so they compare only between sites with like neighbours, and to about 0.03 electron. A positive imbalance makes Vzz more positive, but uneven p orbitals, which aren't counted, often outweigh it.", "The isomer shift is against a source in Pt, from the density at the nucleus by a straight line that is fitted to the measured shifts of 12 sites. It misses those by nearly a fifth of their range, so the shift isn't given as a value.", "The remaining notes are on the crystal's structure and ground state.", "The crystal's relaxation began in space group Pm with 4 atoms in the primitive cell, and ended within 0.03 Å of the higher symmetry of space group Amm2."]}, "run_times": {"this_property": ["r²SCAN single point with electric field gradients (4 atoms, 11,880 k-points): 2.1 min on 16 vCPUs (Intel Xeon).", "r²SCAN single point with electric field gradients on a coarser k-mesh as a check (4 atoms, 4,576 k-points): 3.5 min on 4 vCPUs (Intel Xeon).", "r²SCAN single point (4 atoms, 2,520 k-points): 29 s on 16 vCPUs (AMD EPYC).", "Together these used 55 vCPU-minutes."]}}